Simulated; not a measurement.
{"formula": "PdSi2P3", "space_group": "Imm2", "property": "electric field gradients and quadrupole couplings", "method": {"name": "r²SCAN", "program": "dft", "known_error": "In our tests on 74 crystals, 83 quadrupole couplings of various elements lay typically 10% from the measured ones, and within 25% four times in five, though small ones can be far off."}, "notes": ["The gradients are for atoms at rest. Vzz is the tensor's principal value of largest size. A site's number counts its element's sites in the structure's order."], "caution": "Some of these results are doubtful; see the notes after them.", "values": {"sites": {"Pd": {"Vzz_1e21_V_per_m2": null}, "Si": {"Vzz_1e21_V_per_m2": -0.89, "asymmetry": 0.59}, "P1": {"Vzz_1e21_V_per_m2": -3.0, "asymmetry": 0.34, "Vzz_axis": "along c"}, "P2": {"Vzz_1e21_V_per_m2": -5.06, "asymmetry": 0.12, "Vzz_axis": "towards a neighbouring Pd"}}}, "structure": {"cell": {"a": 3.547, "b": 11.308, "c": 5.483}, "sites": [["Pd", "2a", 0, 0, 0], ["Si", "4d", 0, 0.3325, 0.0135], ["P", "2b", 0, 0.5, 0.2357], ["P", "4d", 0, 0.1706, 0.2591]], "relaxed_in": "r²SCAN", "starting_structure": "a calculated one, made by putting other elements into a structure from the Materials Project or the Crystallography Open Database and relaxing it with the learned potential PET-OMat"}, "ground_state": {"method": "r²SCAN", "program": "dft", "energy_above_hull_meV_per_atom": 20, "magnetic_order": "none"}, "notes_on_the_results": {"notes": ["In 10²¹ V/m², Vzz comes out as +10.4 (asymmetry 0.53) at Pd. That isn't given as a value, since it's what is left of large parts that cancel, on which our codes have disagreed.", "By Löwdin's projections, P1's p orbital along the axis of Vzz holds 1.29 electrons, and the two across it 1.17 each on average; P2's p orbital along the axis of Vzz holds 1.46 electrons, and the two across it 1.13 each on average. These counts move charge from anions to cations, so they compare only between sites with like neighbours, and to about 0.03 electron. In our tests such counts followed large changes of a gradient, but not always those of about 10%.", "At Si, a coarser mesh of k-points may change the gradient by up to a quarter, or by 0.04 × 10²¹ V/m² where it is small."]}, "run_times": {"this_property": ["r²SCAN single point with electric field gradients (6 atoms, 3,645 k-points): 14 s on 16 vCPUs (AMD EPYC).", "r²SCAN single point with electric field gradients (6 atoms, 1,728 k-points): 28 s on 4 vCPUs (AMD EPYC).", "r²SCAN single point (6 atoms, 960 k-points): 23 s on 4 vCPUs (AMD EPYC).", "Together these used 7.1 vCPU-minutes."]}}